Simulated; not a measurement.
{"material": "amorphous SiO₂/largely crystalline HfO₂ with an oxide layer of Ga", "family": "dipole layers between amorphous silica and largely crystalline hafnia", "design": {"dopant": "Ga", "codopant": null, "share": 50}, "added_cations_1e14_per_cm2": {"Ga": 7.26}, "method": "Learned potentials made this structure. NEP89 quenched the two films, and PET-MAD relaxed them, and then, with every mass set to 25 u, melted the middle of the stack at 5000 K, held it at 3200 K for 4.5 ps, cooled it to 1400 K in 9 ps and then to 100 K, and relaxed it. r²SCAN at 500 eV (PAW, Γ point, dipole correction) then relaxed it for up to 12 steps, towards 0.12 eV/Å. Atoms tagged 0 stayed where the potentials put them, and those tagged 2 moved as one body. The undoped stacks' and crystalline oxides' values were calculated beforehand in the DFT code, with the same PAW files. A threshold shift is the vacuum step of a blank, which is the same stack with a layer of HfO₂, less this stack's.", "check_against_measurements": "This method missed its check: for six elements, differences between mean shifts were 0.32 V off, where 0.25 was allowed and predicting no change gives 0.44. That supports a large change's direction, and not its size. The other quantities are unchecked. No measured shift was compared for Ga.", "limits": "There is no silicon channel, gate metal or fixed charge, and the layer was put at the interface by hand. The potentials have no explicit long-range electrostatics. PET-MAD's energies favour large dipoles more than r²SCAN's do, so it probably exaggerates differences between layers. The slab's free faces can set its gap. The melt's height is fixed by an assumed volume for each oxide, which the added thickness mostly repeats.", "note": "This is one small glass. Its step scatters from glass to glass by 0.6 to 1.2 V, depending on the layer, so only the mean of many is a prediction. A state's shares are as the DFT code divides it among the atoms, and another division would give other shares.", "zero_of_the_shifts": "The blank only adds HfO₂ to HfO₂, which should shift nothing, yet its vacuum step lies 0.26 ± 0.05 V from that of the stack with no layer, for an unknown cause. So the zero of these shifts is unsure by about that much, and those from the blank were mostly more negative than the measured ones.", "threshold_shift_of_all_cells_V": {"mean": 0.137, "standard_error": 0.067, "cells": 128, "mean_from_the_stack_with_no_layer": 0.402}, "r2SCAN": {"vacuum_step_hafnia_less_silica_eV": -1.38, "slab_gap_eV": 3.896, "highest_filled_state_shares": {"O": 0.95, "Si": 0.0, "Hf": 0.05, "Ga": 0.0}, "lowest_empty_state_shares": {"O": 0.47, "Si": 0.01, "Hf": 0.4, "Ga": 0.12}, "threshold_shift_V": -0.297, "largest_force_left_eV_per_angstrom": 0.086, "dopants": {"Ga": {"effective_coordination_number": 3.97, "oxygen_bond_angstrom": 1.859, "share_of_its_oxygens_on_Si": 0.3, "share_of_its_oxygens_on_Hf": 0.65}}, "Si_O_Si_bridges": 44, "oxygens_on_one_Si": 8, "O_O_bonds": 0}, "structure_from_the_learned_potentials": {"cell_angstrom": [10.5, 10.5, 29.0], "elements": "O O O O Si O O Si Si Si O O Si O O O O Si Si O O O O O Si Si O Si O O O O O Si Si Si O Si Si Si Si O O O O O O Si O O O O O O O O O O Si Si Si O O Si O O Si O O O Si O O O Hf O O Hf O O O Hf O O Hf O Hf Hf O O O O Hf Hf Hf O O O Hf Hf O O O O O O O Hf Hf Hf Hf O O Hf Hf O O O O Hf O O Hf Hf O Hf O Hf O O O Hf O O O O O O Hf O O O O O Ga O O Ga O O O O Ga O Ga Ga O O O O Ga Ga Ga O", "tags": "01001011111001110110111010011010100000000111001001101010000100000110111021211212122221222112111221122222221111111222111112112112121212122222121111111111111111111111", "positions_angstrom": [[6.782, 2.084, 7.655], [9.273, 8.843, 10.839], [2.41, 1.189, 8.452], [6.141, 0.869, 5.415], [3.061, 3.604, 14.12], [6.708, 7.78, 6.684], [5.525, 0.221, 15.696], [10.232, 1.12, 11.667], [10.268, 5.037, 9.943], [6.439, 8.423, 11.503], [6.699, 7.956, 15.349], [4.824, 8.987, 5.536], [7.979, 6.825, 7.102], [5.552, 0.68, 12.517], [4.989, 5.927, 10.143], [1.145, 4.509, 10.582], [10.348, 5.186, 8.337], [2.32, 0.446, 9.917], [8.751, 7.537, 10.027], [9.706, 1.882, 8.058], [1.188, 0.996, 10.941], [7.412, 9.116, 12.597], [9.925, 6.529, 10.441], [5.014, 4.557, 7.852], [5.226, 0.461, 10.982], [10.426, 5.354, 6.722], [1.465, 5.712, 6.27], [9.176, 3.88, 12.31], [2.103, 9.382, 9.507], [2.702, 5.34, 8.548], [9.143, 4.131, 10.669], [10.083, 3.88, 6.165], [10.0, 2.478, 12.479], [9.359, 0.531, 8.892], [7.016, 2.098, 6.042], [4.957, 0.007, 6.144], [5.346, 5.989, 5.594], [6.513, 0.741, 8.512], [1.21, 9.049, 8.176], [5.143, 7.518, 6.203], [9.977, 2.309, 6.511], [7.278, 7.284, 10.703], [9.876, 10.425, 12.726], [2.172, 2.795, 15.185], [9.336, 6.486, 6.226], [7.905, 10.429, 8.531], [3.657, 0.616, 10.759], [2.366, 6.455, 7.421], [0.948, 1.643, 6.176], [5.141, 7.692, 12.214], [6.026, 1.374, 9.924], [7.331, 5.355, 7.291], [2.713, 4.168, 19.635], [8.602, 1.874, 5.702], [3.648, 3.778, 10.265], [1.222, 7.476, 7.966], [6.362, 3.542, 5.642], [3.753, 7.246, 7.067], [2.174, 0.802, 6.856], [4.68, 6.179, 11.731], [5.979, 4.816, 6.572], [10.334, 9.829, 8.451], [5.356, 10.391, 7.741], [4.13, 4.898, 9.169], [1.809, 9.721, 6.828], [3.103, 5.823, 11.846], [2.533, 4.36, 11.33], [3.577, 0.885, 6.036], [9.222, 1.014, 10.414], [5.484, 5.475, 12.996], [9.061, 9.047, 12.463], [8.545, 7.534, 8.422], [7.65, 5.495, 21.758], [5.353, 4.481, 19.256], [2.398, 6.614, 22.055], [1.183, 7.269, 17.532], [1.21, 7.203, 14.942], [9.4, 1.363, 22.056], [4.611, 2.982, 14.052], [7.648, 8.021, 21.566], [7.592, 6.401, 17.791], [4.148, 4.03, 23.155], [4.14, 2.774, 21.572], [5.899, 7.987, 23.518], [2.398, 1.365, 22.056], [9.177, 9.027, 19.464], [5.901, 6.613, 22.05], [4.148, 9.28, 23.153], [2.401, 5.18, 23.585], [1.012, 9.736, 18.884], [1.779, 9.908, 16.218], [0.646, 8.021, 21.569], [7.532, 7.764, 19.376], [2.33, 0.374, 17.839], [4.227, 2.7, 19.374], [5.902, 5.179, 23.578], [0.647, 2.771, 21.574], [2.279, 6.853, 19.964], [5.168, 8.935, 16.802], [5.9, 1.363, 22.055], [9.4, 2.736, 23.526], [2.396, 7.987, 23.524], [5.899, 10.427, 23.581], [2.4, 10.429, 23.582], [4.148, 0.248, 21.762], [7.648, 2.771, 21.57], [4.127, 10.105, 17.983], [9.479, 5.204, 17.966], [7.826, 2.569, 19.402], [0.989, 3.017, 19.414], [3.946, 6.01, 19.262], [6.808, 8.901, 17.928], [7.916, 1.172, 17.77], [0.649, 9.276, 23.153], [7.65, 9.275, 23.151], [9.4, 10.426, 23.583], [9.349, 6.19, 15.94], [4.203, 7.3, 17.694], [5.798, 6.881, 19.94], [9.596, 0.091, 18.289], [9.482, 6.558, 19.593], [7.65, 0.246, 21.764], [2.849, 6.591, 16.088], [6.124, 4.691, 17.352], [9.398, 7.984, 23.521], [0.62, 7.902, 19.425], [9.263, 1.304, 19.94], [7.651, 4.029, 23.151], [0.781, 4.295, 17.61], [9.398, 5.178, 23.58], [5.577, 2.78, 17.443], [0.65, 4.028, 23.158], [6.14, 5.172, 15.399], [5.898, 2.738, 23.523], [5.988, 1.765, 19.925], [0.65, 0.244, 21.763], [0.651, 5.493, 21.764], [2.398, 2.738, 23.528], [9.401, 6.612, 22.051], [4.14, 8.023, 21.568], [9.423, 9.041, 16.653], [4.148, 5.497, 21.763], [0.483, 1.572, 17.993], [3.051, 2.29, 17.719], [6.594, 1.53, 16.561], [10.039, 4.979, 13.143], [9.58, 3.859, 19.527], [5.495, 1.262, 14.157], [4.199, 7.726, 15.171], [3.067, 5.134, 14.708], [3.586, 5.011, 17.258], [2.452, 1.522, 19.945], [10.17, 6.387, 14.215], [5.746, 9.48, 10.522], [8.19, 7.628, 16.305], [6.355, 3.909, 13.992], [7.92, 3.89, 17.71], [2.455, 3.43, 12.632], [7.648, 3.83, 12.771], [6.916, 2.272, 14.894], [2.327, 3.654, 16.765], [5.618, 6.756, 14.426], [0.635, 8.524, 16.135], [9.492, 7.925, 13.512]]}, "structure_after_r2SCAN": {"cell_angstrom": [10.5, 10.5, 29.0], "elements": "O O O O Si O O Si Si Si O O Si O O O O Si Si O O O O O Si Si O Si O O O O O Si Si Si O Si Si Si Si O O O O O O Si O O O O O O O O O O Si Si Si O O Si O O Si O O O Si O O O Hf O O Hf O O O Hf O O Hf O Hf Hf O O O O Hf Hf Hf O O O Hf Hf O O O O O O O Hf Hf Hf Hf O O Hf Hf O O O O Hf O O Hf Hf O Hf O Hf O O O Hf O O O O O O Hf O O O O O Ga O O Ga O O O O Ga O Ga Ga O O O O Ga Ga Ga O", "tags": "01001011111001110110111010011010100000000111001001101010000100000110111021211212122221222112111221122222221111111222111112112112121212122222121111111111111111111111", "positions_angstrom": [[6.782, 2.084, 7.655], [9.327, 8.72, 10.831], [2.41, 1.189, 8.452], [6.141, 0.869, 5.415], [3.087, 3.354, 14.011], [6.708, 7.78, 6.684], [5.592, -0.125, 15.6], [10.268, 0.978, 11.679], [10.265, 4.922, 9.924], [6.464, 8.322, 11.511], [6.768, 7.639, 15.275], [4.824, 8.987, 5.536], [7.979, 6.825, 7.102], [5.551, 0.429, 12.494], [4.971, 5.937, 10.123], [1.167, 4.424, 10.526], [10.348, 5.186, 8.337], [2.341, 0.412, 9.901], [8.754, 7.44, 10.023], [9.706, 1.882, 8.058], [1.22, 0.926, 10.946], [7.471, 9.011, 12.578], [9.859, 6.376, 10.468], [5.014, 4.557, 7.852], [5.242, 0.32, 10.951], [10.426, 5.354, 6.722], [1.465, 5.712, 6.27], [9.189, 3.699, 12.232], [2.125, 9.354, 9.489], [2.702, 5.34, 8.548], [9.183, 3.922, 10.588], [10.083, 3.88, 6.165], [10.005, 2.316, 12.507], [9.359, 0.531, 8.892], [7.016, 2.098, 6.042], [4.957, 0.007, 6.144], [5.346, 5.989, 5.594], [6.513, 0.741, 8.512], [1.21, 9.049, 8.176], [5.143, 7.518, 6.203], [9.977, 2.309, 6.511], [7.292, 7.181, 10.707], [9.957, 10.258, 12.719], [2.204, 2.514, 15.05], [9.336, 6.486, 6.226], [7.905, 10.429, 8.531], [3.69, 0.554, 10.72], [2.366, 6.455, 7.421], [0.948, 1.643, 6.176], [5.193, 7.57, 12.259], [6.059, 1.29, 9.959], [7.331, 5.355, 7.291], [2.752, 3.697, 19.526], [8.602, 1.874, 5.702], [3.683, 3.737, 10.224], [1.222, 7.476, 7.966], [6.362, 3.542, 5.642], [3.753, 7.246, 7.067], [2.174, 0.802, 6.856], [4.677, 6.094, 11.719], [5.979, 4.816, 6.572], [10.334, 9.829, 8.451], [5.356, 10.391, 7.741], [4.13, 4.898, 9.169], [1.809, 9.721, 6.828], [3.097, 5.736, 11.832], [2.546, 4.277, 11.284], [3.577, 0.885, 6.036], [9.244, 0.925, 10.436], [5.483, 5.278, 12.902], [9.118, 8.896, 12.456], [8.545, 7.534, 8.422], [7.682, 4.957, 21.621], [5.369, 4.02, 19.127], [2.43, 6.076, 21.918], [1.262, 6.898, 17.395], [1.287, 6.892, 14.81], [9.432, 0.824, 21.919], [4.63, 2.722, 13.931], [7.68, 7.483, 21.429], [7.633, 5.974, 17.646], [4.18, 3.492, 23.018], [4.172, 2.236, 21.435], [5.931, 7.449, 23.381], [2.43, 0.827, 21.919], [9.24, 8.541, 19.351], [5.932, 6.075, 21.913], [4.18, 8.741, 23.016], [2.433, 4.642, 23.448], [1.055, 9.282, 18.764], [1.85, 9.533, 16.101], [0.677, 7.482, 21.432], [7.58, 7.299, 19.259], [2.36, -0.035, 17.744], [4.268, 2.232, 19.236], [5.934, 4.64, 23.442], [0.678, 2.233, 21.437], [2.296, 6.36, 19.83], [5.223, 8.592, 16.737], [5.932, 0.825, 21.918], [9.431, 2.197, 23.39], [2.428, 7.449, 23.387], [5.93, 9.889, 23.444], [2.432, 9.891, 23.446], [4.18, -0.29, 21.626], [7.68, 2.233, 21.434], [4.19, 9.773, 17.906], [9.491, 4.732, 17.833], [7.852, 2.097, 19.274], [1.032, 2.57, 19.301], [3.992, 5.588, 19.152], [6.849, 8.491, 17.874], [7.991, 0.753, 17.626], [0.68, 8.738, 23.016], [7.681, 8.737, 23.015], [9.432, 9.888, 23.446], [9.416, 5.817, 15.817], [4.268, 6.929, 17.617], [5.863, 6.382, 19.812], [9.64, -0.371, 18.187], [9.527, 6.07, 19.45], [7.681, -0.292, 21.628], [2.898, 6.275, 16.01], [6.132, 4.27, 17.234], [9.43, 7.446, 23.384], [0.655, 7.44, 19.294], [9.257, 0.804, 19.827], [7.682, 3.491, 23.014], [0.81, 3.886, 17.513], [9.43, 4.64, 23.444], [5.588, 2.363, 17.295], [0.681, 3.489, 23.021], [6.158, 4.871, 15.312], [5.93, 2.2, 23.386], [6.021, 1.279, 19.785], [0.681, -0.294, 21.626], [0.683, 4.955, 21.628], [2.43, 2.2, 23.391], [9.433, 6.074, 21.914], [4.172, 7.485, 21.432], [9.476, 8.641, 16.557], [4.18, 4.959, 21.627], [0.511, 1.127, 17.9], [3.047, 1.886, 17.582], [6.692, 1.168, 16.434], [10.078, 4.816, 12.988], [9.6, 3.372, 19.39], [5.482, 1.0, 14.127], [4.246, 7.441, 15.119], [3.134, 4.862, 14.611], [3.612, 4.647, 17.158], [2.487, 1.045, 19.806], [10.223, 6.165, 14.104], [5.749, 9.335, 10.491], [8.247, 7.227, 16.205], [6.36, 3.643, 13.889], [7.922, 3.45, 17.59], [2.474, 3.273, 12.526], [7.663, 3.668, 12.693], [6.931, 2.003, 14.795], [2.364, 3.294, 16.668], [5.662, 6.486, 14.364], [0.689, 8.174, 16.014], [9.528, 7.753, 13.5]]}, "run_times": ["melt and quench of 2 cells with the learned potential PET-MAD, 64 runs (164 atoms): 2,658 to 6,344 s each on 4 vCPUs (AMD EPYC, Intel Xeon).", "r²SCAN relaxation, 128 runs (164 atoms): 89 to 1,094 s each on 16 vCPUs (AMD EPYC, Intel Xeon).", "HSE06 single point, 4 runs (164 atoms): 358 to 728 s each on 16 vCPUs (AMD EPYC, Intel Xeon)."]}